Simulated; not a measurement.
{"formula": "Au4SnSb2", "space_group": "C2/c", "property": "band gap", "method": {"name": "HSE06, without phonons or spin–orbit coupling, but for the values that name the coupling", "program": "dft", "known_error": "In our tests HSE06 closed several narrow gaps, of up to 0.3 eV, and an optical one of 0.75 eV. A zero can also be false where the real crystal has a lower symmetry."}, "values": {"band_gap_eV": 0.0, "band_gap_with_spin_orbit_eV": 0.0}, "structure": {"cell": {"a": 13.299, "b": 6.71, "c": 7.222, "beta": 105.39}, "sites": [["Au", "8f", 0.0918, 0.0211, 0.1628], ["Au", "8f", 0.1004, 0.3231, 0.4387], ["Sn", "4e", 0, 0.6659, 0.25], ["Sb", "8f", 0.2125, 0.3689, 0.1453]], "relaxed_in": "r²SCAN", "starting_structure": "a calculated one from the Alexandria database"}, "ground_state": {"method": "r²SCAN", "program": "dft", "energy_above_hull_meV_per_atom": 56, "band_gap_eV": 0.0, "band_gap_with_spin_orbit_eV": 0.0, "magnetic_order": "none"}, "notes_on_the_results": {"notes": ["When HSE06 is made self-consistent with spin–orbit coupling, there is still no gap."]}, "run_times": {"this_property": ["HSE06 single point with band energies (14 atoms, 48 k-points, bands at 11 k-points): 78 s on 16 vCPUs (Intel Xeon).", "r²SCAN+SOC single point with band energies (14 atoms, 96 k-points, with a search for the band edges over many further k-points): 93 s on 16 vCPUs (Intel Xeon).", "HSE06+SOC single point with band energies (14 atoms, 48 k-points, bands at 3 k-points): 15 min on 16 vCPUs (Intel Xeon).", "Together these used 4.7 vCPU-hours."]}}